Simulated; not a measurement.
{"fragment": "SiF3", "formula": "SiF3", "covered_by": "Si*, 24 in the cell, or 15.3 a nm²", "face": "IrSi(011)", "about": "Part of a network of reactions for the thermal atomic layer deposition of IrSi on itself. The slab was cut from the crystal at rev-vdW-DF2's lattice (a = 5.556, b = 3.295, c = 6.265 Å), and is 7.4 Å thick, with its lowest 50% of atoms held and Si outermost. In rev-vdW-DF2 it had the lowest surface energy, by only 1 to 3%, of 38 endings of 9 low-index faces that aren't polar, each in its smallest cell, at chemical potentials midway between those of the film's equilibria with its two neighbouring solids. In rev-vdW-DF2's tests of this slab with Cl, CO and an adatom, a finer k-mesh than the energies' moved an energy of adsorption by up to 0.03 eV (1.6%), and more held layers by 0.07 eV (4.1%), where the percentages are of those energies' mean size.", "method": "Plane-wave PAW DFT in our DFT code. rev-vdW-DF2 made the structures and vibrations, from starts that learned potentials proposed, and r²SCAN+rVV10, optB88-vdW and RPBE are single points on those structures. optB88-vdW is close kin to rev-vdW-DF2, so their agreement shows little. RPBE has no dispersion, so it binds large fragments too weakly, to the slab and to each other. A star marks what is adsorbed. Energies are electronic, with no zero-point energy unless they say so. PET-MAD ran with D3 dispersion. The slab is Ir48Si48, with its lowest 48 atoms held, in a cell of 1.57 nm² by 27.5 Å, with a dipole correction. Its k-mesh is 2×2 shifted for structures and 2×2 shifted for energies, which are extrapolated from a Gaussian smearing of 0.2 eV. Each energy had a search for lower electronic states. rev-vdW-DF2's also tested for a magnet, and the other methods have spin only where it found one. In a bond or a structure the slab's atoms are marked (s) and the layer's (l), and z is from the slab's highest atom under the layer alone. Atoms count as bonded within 1.22 times the sum of their covalent radii plus 0.1 Å, and hollows of different stacking aren't told apart. Wavenumbers are with the slab held still, so by the reduced mass the stretch of a bond to one of its atoms is too low, by up to about half where that atom is much the lighter. The layer is held still too, so the stretch of a heavy atom's bond to one of its light atoms can be several times too low. The layer serves as the surface. Its atoms stay near their places in the lowest arrangement found in which all touch the slab, and none of the slab's moves by over about 1.8 Å. Each energy is taken against that layer alone. Whatever the equation names is added to the whole layer. Whether such a layer would form, or last at a process's temperature, isn't tested here.", "the_layer_alone_in_rev-vdW-DF2": {"copies_by_their_bonds": {"Si to 2 Ir and 1 Si": 7, "Si to 1 Si": 7, "Si to 1 Ir and 1 Si": 6, "Si to 1 Ir and 2 Si": 3, "Si to 2 Ir": 1}, "contacts_of_bonding_length_between_copies": {"Si–Si": 36}}, "known_errors": ["Against 9 binding energies of H, O and small molecules on Ru, Rh and Ir, derived from measurements, the mean absolute error was 0.33 eV (29% of the mean size) in rev-vdW-DF2, 0.49 (43%) in r²SCAN+rVV10, 0.33 (29%) in optB88-vdW and 0.29 (25%) in RPBE. In rev-vdW-DF2, all of them were too strong. RPBE's error is mostly that of NH₃ and two alkanes, which it binds too weakly or not at all. In rev-vdW-DF2, 7 differences between them of over 0.2 eV (0.61 on average) were 25% off, and 100% had the right sign. So rev-vdW-DF2 missed our pass mark (0.2 eV and 25%, with differences under 50% off and 85% right in sign). Trends between faces are barely tested. No measured case had a halogen, a precursor or a large ligand, or was on Mo or a compound.", "That check is of clean faces. Among spectators only two values were checked, water's binding among O on Ru and CO's barrier to burning among O on Rh (with 0.44 of a layer, against the measured 0.5), and the mean absolute error was 0.18 eV (20% of the mean size) in rev-vdW-DF2, 0.33 (37%) in r²SCAN+rVV10, 0.18 (21%) in optB88-vdW and 0.27 (30%) in RPBE. These are too few for a pass.", "A lower arrangement may exist. A fragment that is no step's reactant has seldom had such a start.", "Of 161 random states and tops on covered faces, a search twice as long from another seed found one lower by over 0.1 eV for 29 (18%), by 1.12 eV at most, and only a higher one for 25. It found one for 1 of the 2 that had none.", "In 14 random cases with no spin in the narrower cells, VASP's r²SCAN+rVV10 gave the saddles' heights over their two ends within 0.008 eV of this program's on average (1.0% of their mean size), and 0.04 eV at worst."], "search": "The learned potential PET-MAD relaxed 112 starts, and then 64 changes to the lowest. Another learned potential relaxed the lowest again, with more starts. DFT relaxed 5 of the proposed structures.", "reaction": "3 HF(g) + SiH4(g) → SiF3* + 3.5 H2(g)", "its_energy_eV": {"covered": {"rev-vdW-DF2": -4.83, "r²SCAN+rVV10": -5.15, "optB88-vdW": -5.15, "RPBE": -4.08, "range": "1.07 eV, 22% of their mean size (0.32 eV without RPBE)", "signs": "agree"}, "clean": {"rev-vdW-DF2": -5.07, "r²SCAN+rVV10": -5.56, "optB88-vdW": -5.23, "RPBE": -4.1}}, "rise_from_the_clean_face_eV": {"rev-vdW-DF2": 0.24, "r²SCAN+rVV10": 0.41, "optB88-vdW": 0.08, "RPBE": 0.03, "range": "0.38 eV, 200% of their mean size (0.33 eV without RPBE)", "signs": "too near zero to tell"}, "in_rev-vdW-DF2": {"bonded": "Si to 1 Si", "bonded_on_the_clean_face": "Si to 1 Ir", "bonds_to_the_slab_Å": {"Si2–Si(l)": [2.33]}, "own_bonds_Å": {"F1–Si2": 1.6, "Si2–F3": 1.6, "Si2–F4": 1.59}, "bader_charge_e": -0.33, "bader_charges_e": {"F1": -0.85, "Si2": 2.23, "F3": -0.85, "F4": -0.85}, "work_function_eV": {"the_layer_alone": 4.74, "with_it": 5.05}, "wavenumbers_cm-1": "25 28 32 145 151 159 293 298 434 789 893 905", "structure_Å": "F1 0.00 0.00 4.90; Si2 1.55 0.38 4.88; F3 1.64 1.96 5.08; F4 2.21 -0.28 6.17; Si(l) 2.52 -0.29 2.86"}, "doubts": ["Some of these results are doubtful; see the notes after them."], "notes_on_the_results": {"doubts": ["SiF3* moves an atom of the slab or the layer by 1.34 Å, so it doesn't simply lie on the face as that was cut.", "The layer itself may not last. In rev-vdW-DF2 a structure of it in which a copy rose out of contact with the slab lay 0.23 eV lower, and was set aside."]}, "run_times": ["a search for a fragment's layers with the learned potential PET-MAD (132 atoms): 5,184 s on 16 vCPUs (AMD EPYC).", "anneals by molecular dynamics, and relaxations with a learned potential, and not DFT (120 atoms): 86 s on one shared H100.", "relaxations with a learned potential, and not DFT, 2 runs (120 to 124 atoms): 2 to 26 s each on one shared H100.", "rev-vdW-DF2 relaxation of a slab in our DFT code, 10 runs (120 to 124 atoms): 141 to 414 s each on 16 vCPUs (AMD EPYC, Intel Xeon).", "rev-vdW-DF2 single point on a slab in our DFT code, with a search for lower electronic states, 4 runs (120 to 124 atoms): 59 to 580 s each on 16 vCPUs (AMD EPYC, Intel Xeon).", "a search for a fragment's poses with the learned potential PET-MAD (124 atoms): 723 s on 16 vCPUs (AMD EPYC).", "r²SCAN+rVV10 single point on a slab in our DFT code, with a search for lower electronic states, 2 runs (120 to 124 atoms): 219 to 226 s each on 16 vCPUs (AMD EPYC).", "optB88-vdW single point on a slab in our DFT code, with a search for lower electronic states, 2 runs (120 to 124 atoms): 59 to 71 s each on 16 vCPUs (AMD EPYC, Intel Xeon).", "RPBE single point on a slab in our DFT code, with a search for lower electronic states, 2 runs (120 to 124 atoms): 40 to 157 s each on 16 vCPUs (AMD EPYC, Intel Xeon).", "rev-vdW-DF2 force constants of an adsorbate by finite differences in our DFT code (124 atoms): 1,079 s on 16 vCPUs (Intel Xeon)."]}